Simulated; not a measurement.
{"formula": "C16H10BrNO3", "space_group": "P-1", "property": "refractive index and optical absorption", "method": {"name": "r²SCAN+rVV10 by independent particles, moved to HSE06's gap, without excitons, local fields, phonons or spin–orbit coupling", "program": "dft", "known_error": "In our tests on three crystals of molecules or rare-gas atoms the refractive index was 6 to 9% too high, partly because their relaxed cells are denser than the measured ones."}, "notes": ["Local fields, which are strong in a molecule or a molecular ion, would lower the index most along its bonds, and can halve the birefringence, though they hardly changed a carbonate's.", "The onsets rest on HSE06's gap, which is too narrow in such crystals, and leave out excitons, which lower a real edge and so take back much of that error, or reverse it. In our two tests, that gap lay 0.3 and 0.4 eV above the measured edge of absorption.", "Coordinates of k are in the reciprocal axes of the conventional cell.", "The remaining notes are on the crystal's structure and ground state.", "In a crystal of molecules, the gap in r²SCAN+rVV10 was typically 35 to 45% narrower than by G₀W₀ in our tests."], "structure": {"cell": {"a": 5.63, "b": 7.844, "c": 14.448, "alpha": 96.38, "beta": 99.61, "gamma": 91.53}, "sites": [["C", "2i", 0.0197, 0.2472, 0.4124], ["C", "2i", 0.0312, 0.127, 0.8669], ["C", "2i", 0.0678, 0.3472, 0.2368], ["C", "2i", 0.0822, 0.4016, 0.1446], ["C", "2i", 0.0858, 0.2643, 0.701], ["C", "2i", 0.1232, 0.8285, 0.2932], ["C", "2i", 0.1243, 0.6497, 0.9272], ["C", "2i", 0.1417, 0.7401, 0.7501], ["C", "2i", 0.1517, 0.8984, 0.2115], ["C", "2i", 0.1677, 0.7905, 0.6627], ["C", "2i", 0.2316, 0.3346, 0.4012], ["C", "2i", 0.2418, 0.2229, 0.8629], ["C", "2i", 0.2548, 0.3834, 0.3143], ["C", "2i", 0.2679, 0.2892, 0.779], ["C", "2i", 0.3184, 0.7355, 0.9077], ["C", "2i", 0.4565, 0.2014, 0.0244], ["H", "2i", 0.0018, 0.2063, 0.4802], ["H", "2i", 0.0074, 0.0725, 0.9301], ["H", "2i", 0.1065, 0.3189, 0.637], ["H", "2i", 0.122, 0.6171, 0.9979], ["H", "2i", 0.3132, 0.973, 0.2069], ["H", "2i", 0.3315, 0.8598, 0.6555], ["H", "2i", 0.3776, 0.3621, 0.4607], ["H", "2i", 0.4166, 0.4513, 0.3038], ["H", "2i", 0.4322, 0.3625, 0.7765], ["H", "2i", 0.4378, 0.6554, 0.0733], ["O", "2i", 0.2589, 0.4863, 0.1298], ["O", "2i", 0.3128, 0.1024, 0.0482], ["O", "2i", 0.3318, 0.7799, 0.8216], ["N", "2i", 0.4318, 0.2618, 0.939], ["Br", "2i", 0.3718, 0.8623, 0.4014]], "relaxed_in": "r²SCAN+rVV10", "starting_structure": "a measured one from the Crystallography Open Database"}, "values": {"refractive_index_at_long_wavelengths": 1.93, "electronic_permittivity": 3.71, "refractive_index_at_589_nm": 2.04, "refractive_index_at_589_nm_by_polarisation": {"at 34° from b": 1.56, "at 47° from a": 2.14, "at 44° from c": 2.34}, "birefringence_at_long_wavelengths": 0.625, "birefringence_at_589_nm": 0.787, "abbe_number": 7.9, "onset_of_direct_absorption_at_1_per_μm_eV": 2.85, "onset_above_band_gap_eV": 0.14, "onset_of_direct_absorption_at_10_per_μm_eV": 2.95, "direct_absorption_at_589_nm_per_μm": 0, "efficiency_of_an_ideal_solar_cell_0.5_μm_thick_by_direct_absorption_percent": 6.1}, "ground_state": {"method": "r²SCAN+rVV10", "program": "dft", "energy_above_hull_meV_per_atom": 275, "magnetic_order": "none"}, "notes_on_the_results": {"notes": ["Every transition is moved up by 0.67 eV, which makes the least direct gap 2.84 eV, as in HSE06. The band gap in HSE06 is 2.71 eV, and without phonons nothing is absorbed between the two.", "The transition across r²SCAN+rVV10's least direct gap, at the zone-boundary point k = (0.5, 0, 0), is forbidden or nearly so: its Kane energy 2|p|²/m is under 0.01 eV. The first transition at that point whose mean Kane energy is 1 eV or more lies 1.36 eV higher.", "Some polarisation reaches 1 per μm at 2.84 eV, and at 3.07 eV all of them do, a spread of 0.22 eV. The first polarisation lies at 48° from c and the last at 34° from b, 84° apart.", "Up to 10 eV, the mean ε₂, smoothed by 0.1 eV, has peaks of 1.9 at 3.2 eV, 3.8 at 5.1 eV, 3.8 at 5.8 eV and 1.7 at 8.7 eV.", "Sunlight (AM1.5G) offers 3.9 mA/cm² above the band gap of 2.71 eV, of which a film 500 nm thick on a mirror, with no reflection at its front, absorbs 2.7 by direct transitions. With only the radiative loss of a perfect absorber with that gap, a film's efficiency would be 6.1%."]}, "run_times": {"this_property": ["HSE06 single point with band energies (62 atoms, 18 k-points, bands at 7 k-points): 79 s on 32 vCPUs (Intel Xeon).", "r²SCAN+rVV10 single point with independent-particle optics (62 atoms, 30 k-points, 255 bands, k·p interpolation between the k-points): 81 s on 16 vCPUs (Intel Xeon).", "r²SCAN+rVV10 single point with independent-particle optics (62 atoms, 30 k-points, 1 k-point for the optics, 81 empty bands): 52 s on 16 vCPUs (Intel Xeon).", "Together these used 78 vCPU-minutes."]}}